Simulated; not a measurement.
{"material": "amorphous MgAl₂O₄", "defect": "Si in place of Al", "method": "These results are calculated by density functional theory, in the hybrid HSE06 unless a key names another functional. The film is modelled by 6 periodic cells, with no surface, which were chosen from 8 for a low energy and a wide gap. First the learned potential PET-MAD-S 1.6 quenched them from the melt at about 60 K/ps, with springs to keep hot anions from pairing. r²SCAN then aged each by keeping whichever of over 100 local disturbances lowered it, and r²SCAN+rVV10 relaxed it to zero stress. Plain r²SCAN then relaxed its atoms once more. Each site is a random Al atom of a cell. The film only relaxes about the defect, and isn't melted or annealed with it, so an impurity that was there during growth may be bonded otherwise. Our plane-wave PAW DFT code relaxed each charge at fixed volume and spin, first in r²SCAN (500 eV) from distorted starts and from the neighbouring charges' structures, and then in HSE06 (450 eV) from the best of those, at the k-point (¼, ¼, ¼), with Γ too for the band edges. Spin–orbit coupling and zero-point motion are left out. Charged cells have Kumagai and Oba's correction, and vertical levels that of Gake et al., both in our own code, with the film's dielectric constants from perturbation theory in r²SCAN, at Γ in one to three of its cells.", "known_error": "In our tests, mostly on vacancies, H and main-group guests in oxides and nitrides, a site's thermodynamic level in HSE06 moved by 0.05 eV in VASP at the same structures (root mean square), by 0.2 in a cell four times as large, and by 0.2 with 60% more starts, which moved a mean of six sites by 0.1. Most hardly moved, and a few by 1 eV or more. Those starts moved HSE06's vertical levels by 0.4 eV, and formation energies in both HSE06 and r²SCAN by 0.2, apart from two sites in Si₃N₄. Where we compared them, HSE06's gaps of such cells lay from about 1.5 eV under measured ones (SiO₂ and AlN) to about 1 over (Nb₂O₅), so whether a level near an edge is in a real film's gap isn't settled.", "check_against_measurements": "In HSE06, eleven vertical levels in amorphous oxides were 0.9 eV from measured absorption, photoemission and detrapping energies (root mean square), which misses our bar of 0.6, though an absorption also has the attraction that these leave out. The error in a change was 1.2 eV, against 2.1 for predicting none. HSE06's thermodynamic levels in two silicate glasses failed against redox potentials in melts: under 80% of pairs were in order, and changes were worse than predicting none. A melt compensates each charge and these cells don't, and the errors follow the defect's charge, by about 1 eV for each unit.", "definitions": "A level is the Fermi level at which two relaxed charges are equal in energy, whatever barrier lies between them. A vertical level keeps the atoms of its first charge, and has no attraction between electron and hole. Each method's edges are its own highest filled and lowest empty levels of the same cell with nothing added. They can be tail states, and they and the film's own traps can lie on the miscoordinated atoms that a fast quench leaves. U is the level at which a charge gains an electron less that at which it loses one. It is given only at sites where every carrier is on or beside the defect, and the spin on the Si changes in both steps with no bond between anions made or broken, so its mean needn't be the difference of the mean levels. A carrier counts as spread if under about half of it lies in a sphere of 15 atoms' volume. So small a cell can't hold a shallow, hydrogen-like state. A state with no unpaired electron is spin-restricted. Each method has its own state of each charge, which is the lowest that it found, except that one with a spread carrier has to be 0.7 eV lower to count, and one with a carrier trapped elsewhere 0.5 eV. Charges that weren't tried can be lower, as the film itself can trap further carriers. A bond is any contact within 0.45 Å of the covalent radii's sum that no third atom bridges at over 80°. Formation energies have the Fermi level at the method's own valence edge, and exchange atoms with Si and fcc Al. They leave out what the glass itself gained, where undoing the defect shows a gain. If the Si held all the change, its formal valence would be the charge plus 3. An atom's spin or share is that in its Voronoi cell.", "charges_tried": ["+1", "0", "−1"], "site": "6 of 6", "place_angstrom": [10.91, 7.43, 4.45], "bonds_of_the_Al_that_was_there_in_r2scan": "O at 1.74, O at 1.79, O at 1.81, O at 1.83 Å", "the_host_cells_atoms_by_number_of_bonds_in_r2scan": {"Al": {"4": 23, "5": 6, "6": 1}, "Mg": {"4": 3, "5": 10, "6": 2}, "O": {"2": 1, "3": 36, "4": 23}}, "structure_before_relaxing_made_from_the_r2scan_host": {"lattice_angstrom": [[10.777, 0.455, 0.009], [0.46, 10.719, 0.26], [0.009, 0.255, 10.437]], "positions_angstrom": {"Al1": [5.58, 5.84, 9.17], "Al2": [3.42, 5.68, 2.55], "Al3": [3.19, 7.6, 10.4], "Al4": [8.45, 6.9, 9.33], "Al5": [9.54, 1.16, 0.2], "Al6": [2.92, 4.73, 9.94], "Al7": [7.82, 10.44, 2.09], "Al8": [3.44, 0.63, 5.79], "Al9": [1.06, 5.34, 6.93], "Al10": [5.1, 0.59, 8.4], "Al11": [5.46, 10.96, 3.28], "Al12": [1.21, 2.28, 7.05], "Al13": [6.69, 5.85, 2.71], "Al14": [5.14, 2.85, 4.36], "Al15": [1.05, 9.65, 5.52], "Al16": [4.01, 3.77, 7.15], "Al17": [10.53, 1.83, 4.26], "Al18": [8.96, 7.82, 1.98], "Al19": [1.14, 8.8, 1.33], "Al20": [8.56, 9.92, 9.48], "Al21": [2.88, 5.2, 4.97], "Al22": [10.39, 8.37, 7.39], "Al23": [2.62, 1.91, 9.52], "Al24": [9.21, 4.4, 7.42], "Al25": [1.63, 0.43, 1.91], "Al26": [6.62, 8.29, 3.85], "Al27": [11.25, 3.87, 10.9], "Al28": [7.09, 1.99, 6.51], "Al29": [5.28, 3.91, 1.31], "Mg30": [6.42, 8.4, 0.44], "Mg31": [6.76, 9.64, 7.0], "Mg32": [8.61, 10.13, 4.85], "Mg33": [3.24, 8.6, 4.04], "Mg34": [9.54, 4.7, 3.35], "Mg35": [6.44, 4.97, 5.8], "Mg36": [7.59, 2.41, 3.0], "Mg37": [1.14, 10.15, 9.04], "Mg38": [9.51, 1.0, 7.07], "Mg39": [8.37, 6.99, 5.31], "Mg40": [8.75, 4.52, 0.59], "Mg41": [4.3, 10.02, 1.06], "Mg42": [0.45, 5.89, 0.9], "Mg43": [6.89, 3.56, 8.7], "Mg44": [2.75, 2.63, 2.42], "O45": [10.46, 10.87, 4.7], "O46": [2.54, 9.39, 2.22], "O47": [1.3, 1.29, 8.51], "O48": [1.77, 8.66, 10.11], "O49": [1.33, 8.23, 4.53], "O50": [3.48, 6.61, 4.06], "O51": [3.31, 3.4, 8.81], "O52": [2.79, 4.26, 3.44], "O53": [5.02, 10.57, 7.17], "O54": [6.17, 4.46, 10.26], "O55": [7.74, 4.51, 2.29], "O56": [11.22, 9.96, 7.28], "O57": [10.61, 4.61, 1.73], "O58": [6.79, 0.56, 3.42], "O59": [9.0, 8.45, 8.53], "O60": [0.23, 3.79, 7.29], "O61": [2.77, 5.04, 6.8], "O62": [7.05, 7.43, 2.1], "O63": [9.5, 6.68, 3.57], "O64": [8.37, 9.09, 3.19], "O65": [1.2, 4.74, 10.0], "O66": [4.53, 8.32, 0.25], "O67": [2.71, 10.2, 5.5], "O68": [9.26, 2.89, 3.88], "O69": [8.2, 11.1, 6.63], "O70": [6.72, 2.97, 5.14], "O71": [2.91, 2.23, 6.52], "O72": [7.25, 8.64, 5.49], "O73": [3.59, 3.76, 0.94], "O74": [3.87, 0.73, 9.61], "O75": [3.85, 6.18, 9.47], "O76": [6.9, 10.19, 9.01], "O77": [8.41, 9.19, 0.7], "O78": [9.37, 0.44, 9.09], "O79": [1.0, 5.57, 5.15], "O80": [8.39, 5.31, 6.21], "O81": [0.62, 10.52, 1.11], "O82": [8.37, 2.8, 7.48], "O83": [9.88, 8.12, 5.76], "O84": [5.13, 9.24, 3.8], "O85": [0.14, 1.45, 6.0], "O86": [4.4, 1.28, 4.47], "O87": [6.14, 10.24, 1.61], "O88": [1.12, 1.51, 3.17], "O89": [9.79, 3.11, 10.33], "O90": [4.51, 4.16, 5.38], "O91": [5.55, 2.85, 2.65], "O92": [8.17, 1.18, 1.26], "O93": [6.62, 6.41, 4.37], "O94": [2.45, 6.37, 1.26], "O95": [9.14, 6.56, 0.51], "O96": [6.7, 7.16, 9.39], "O97": [1.72, 1.91, 0.62], "O98": [0.48, 6.57, 7.94], "O99": [3.46, 0.77, 2.1], "O100": [5.12, 5.5, 2.06], "O101": [5.79, 2.13, 7.78], "O102": [8.58, 5.16, 8.91], "O103": [5.59, 4.83, 7.69], "O104": [10.78, 8.09, 1.86], "Si105": [10.91, 7.43, 4.45]}}, "gap_in_hse06_ev": 5.0, "gap_in_r2scan_ev": 3.91, "levels": [{"charges": "+1/0", "above_valence_edge_in_hse06_ev": 4.91, "below_conduction_edge_in_hse06_ev": 0.1, "above_valence_edge_in_r2scan_ev": 3.98, "notes_on_hse06": ["Here a carrier lies mainly on the film's atoms beyond the defect's first neighbours at charge 0, in a trap that the film has anyway or that the defect made."]}, {"charges": "0/−1", "above_valence_edge_in_hse06_ev": 4.02, "below_conduction_edge_in_hse06_ev": 0.99, "above_valence_edge_in_r2scan_ev": 3.21, "notes_on_hse06": ["Here a carrier lies mainly on the film's atoms beyond the defect's first neighbours at charge 0, in a trap that the film has anyway or that the defect made."]}, {"charges": "+1/−1", "above_valence_edge_in_hse06_ev": 4.46, "below_conduction_edge_in_hse06_ev": 0.54, "above_valence_edge_in_r2scan_ev": 3.6}], "vertical_levels": [{"from_charge": "−1", "to_charge": "0", "above_valence_edge_in_hse06_ev": 1.19, "below_conduction_edge_in_hse06_ev": 3.82}], "states_in_hse06": [{"charge": "+1", "unpaired_electrons": 0, "lowest_of_the_charges_tried_at_fermi_levels": "below 4.46 eV", "formation_energy_in_r2scan_ev": -1.55, "correction_included_in_hse06_ev": 0.23, "bonds_of_the_added_Si": "O at 1.62, O at 1.64, O at 1.64, O at 1.65 Å", "unpaired_electrons_tried_in_either_method": [0], "starts": {"HSE06": 1, "r²SCAN": 7}, "largest_force_ev_per_angstrom": 0.025, "relaxed_positions_of_atoms_that_moved_over_0.15_angstrom": {"Al9": [1.18, 5.3, 7.17], "Al16": [4.11, 3.65, 7.2], "Al18": [8.94, 7.95, 1.77], "Al22": [10.51, 8.34, 7.56], "Mg32": [8.59, 10.25, 4.75], "O49": [1.2, 8.11, 4.55], "O61": [2.85, 4.92, 6.87], "O63": [9.84, 6.64, 3.8], "O72": [7.41, 8.68, 5.44], "O76": [6.91, 10.27, 8.87], "O79": [1.1, 5.62, 5.37], "O83": [10.01, 7.88, 5.96], "O98": [0.69, 6.62, 8.11], "O101": [5.69, 2.19, 7.67], "O104": [10.7, 8.13, 1.68], "Si105": [10.98, 7.3, 4.76]}}, {"charge": "0", "unpaired_electrons": 1, "carriers": "some trapped elsewhere in the film", "formation_energy_in_r2scan_ev": 2.43, "bonds_of_the_added_Si": "O at 1.62, O at 1.63, O at 1.64, O at 1.65 Å", "atoms_with_most_spin": [{"atom": "Mg43", "spin": 0.36, "from_the_added_atom_angstrom": 7.2, "bonds": "O at 1.98, O at 2.10, O at 2.17, O at 2.21 Å"}], "other_minima": [{"uncorrected_energy_over_this_in_hse06_ev": 0.62, "unpaired_electrons": 1, "carriers": "on or beside the defect"}, {"uncorrected_energy_over_this_in_hse06_ev": 0.74, "unpaired_electrons": 1, "carriers": "on or beside the defect"}], "unpaired_electrons_tried_in_either_method": [1], "starts": {"HSE06": 3, "r²SCAN": 12}, "largest_force_ev_per_angstrom": 0.03, "relaxed_positions_of_atoms_that_moved_over_0.15_angstrom": {"Al9": [1.18, 5.28, 7.18], "Al16": [4.12, 3.61, 7.18], "Al18": [8.93, 7.97, 1.78], "Al22": [10.54, 8.36, 7.58], "Mg32": [8.58, 10.25, 4.77], "Mg43": [6.69, 3.25, 8.9], "O49": [1.19, 8.11, 4.57], "O61": [2.84, 4.89, 6.87], "O63": [9.84, 6.65, 3.82], "O72": [7.4, 8.69, 5.45], "O76": [6.87, 10.18, 8.86], "O77": [8.31, 9.26, 0.62], "O79": [1.1, 5.62, 5.37], "O83": [10.0, 7.88, 5.99], "O92": [8.3, 1.15, 1.39], "O98": [0.76, 6.65, 8.1], "O101": [5.57, 2.17, 7.5], "O102": [8.73, 5.27, 8.94], "O104": [10.7, 8.15, 1.68], "Si105": [10.98, 7.3, 4.79]}}, {"charge": "−1", "unpaired_electrons": 0, "carriers": "on or beside the defect", "lowest_of_the_charges_tried_at_fermi_levels": "above 4.46 eV", "formation_energy_in_r2scan_ev": 5.64, "correction_included_in_hse06_ev": 0.05, "bonds_of_the_added_Si": "O at 1.63, O at 1.65, O at 1.68, Al at 2.52 Å", "other_minima": [{"uncorrected_energy_over_this_in_hse06_ev": 0.2, "unpaired_electrons": 0}], "unpaired_electrons_tried_in_either_method": [0, 2], "starts": {"HSE06": 2, "r²SCAN": 20}, "largest_force_ev_per_angstrom": 0.021, "relaxed_positions_of_atoms_that_moved_over_0.15_angstrom": {"Al2": [3.5, 5.43, 2.51], "Al4": [8.55, 6.83, 9.2], "Al5": [9.68, 1.19, 0.27], "Al6": [3.12, 4.76, 9.97], "Al9": [0.99, 5.33, 7.76], "Al10": [5.1, 0.71, 8.21], "Al13": [7.0, 5.82, 2.8], "Al14": [4.86, 2.98, 4.18], "Al15": [1.07, 9.59, 5.67], "Al18": [8.85, 7.7, 1.94], "Al21": [2.82, 4.96, 4.99], "Al22": [10.24, 8.28, 7.51], "Al25": [1.63, 0.17, 2.19], "Al27": [11.36, 3.98, 10.72], "Al28": [7.0, 2.09, 6.28], "Al29": [5.57, 3.98, 1.4], "Mg31": [6.95, 9.62, 7.05], "Mg33": [3.3, 8.35, 4.12], "Mg34": [10.18, 4.8, 3.45], "Mg38": [9.39, 1.08, 7.14], "Mg39": [8.43, 6.9, 5.14], "Mg41": [4.49, 10.19, 0.85], "Mg42": [0.41, 6.03, 0.76], "Mg43": [6.8, 3.64, 8.61], "Mg44": [2.93, 2.5, 2.18], "O46": [2.25, 9.15, 2.63], "O49": [1.56, 7.98, 5.14], "O50": [3.37, 6.36, 4.05], "O51": [3.45, 3.41, 8.87], "O52": [3.08, 3.88, 3.54], "O53": [5.12, 10.53, 7.05], "O54": [5.93, 4.47, 10.13], "O55": [7.39, 4.23, 1.97], "O56": [11.15, 9.84, 7.38], "O57": [10.8, 4.73, 1.57], "O59": [8.74, 8.68, 8.37], "O60": [0.12, 3.75, 7.42], "O61": [2.55, 4.8, 6.84], "O63": [8.85, 6.25, 3.21], "O65": [1.35, 4.88, 9.65], "O68": [9.39, 2.99, 3.78], "O69": [8.19, 11.21, 6.5], "O70": [6.6, 3.05, 4.89], "O72": [7.4, 8.65, 5.48], "O73": [3.66, 4.06, 1.1], "O74": [3.88, 0.77, 9.43], "O76": [6.93, 10.51, 8.97], "O79": [0.89, 5.34, 4.66], "O81": [0.8, 10.52, 1.1], "O82": [8.25, 2.82, 7.38], "O83": [10.01, 7.83, 5.8], "O91": [5.33, 2.6, 2.49], "O92": [8.34, 1.09, 1.33], "O97": [1.89, 2.17, 0.47], "O98": [-0.45, 6.34, 8.47], "O99": [3.36, 0.56, 2.03], "O100": [5.26, 5.44, 2.34], "O101": [5.63, 2.29, 7.52], "O102": [8.39, 5.0, 8.95], "O104": [10.62, 8.07, 1.76], "Si105": [11.53, 7.11, 5.64]}}]}